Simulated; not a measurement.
{"formula": "CsGaMo2O8", "space_group": "P-3m1", "property": "orbital make-up of the electronic states", "method": {"name": "r²SCAN, with Löwdin's projections of the states", "program": "our DFT code", "known_error": "In our tests on 61 crystals, our DFT code and VASP agreed within 0.05 eV on a centre and 1 point on a share nine times in ten, but another choice of orbitals often changes a share by 10 to 60% of itself, and typically moves a centre by 0.1 eV, or by 0.3 for an early metal's d and 0.7 for a metal's p."}, "notes": ["Our DFT code projects the states on free atoms' orbitals, made orthogonal by Löwdin's method, and our own script averages over energy, so counts and shares are approximate.", "A shell's centre is the mean energy of the middle 80% of its filled states, over all its element's atoms, and its marks are the means around their 10% and 90% points. Its count includes its share of the bonds, so a formally empty shell has one too.", "What a shell has below the lowest energy that is counted, as in the 2s bands of N, O and F, is left out, so its count can be short.", "Energies are from the valence-band top, and states are counted down to −12 eV, or −17 for Cs 5p and Ga 4s. A shell may have gaps between its marks, so its centre is a mean and needn't be a level. Weight in a distant band can pull a mark far out, and the centre too.", "The shares of the highest filled and the lowest empty state are means over any states that are degenerate with them. Those within 0.3 eV can differ, since a flatter band nearby can outweigh that state.", "The rest of the states lies in shells that aren't named, such as most elements' outer s, or in no orbital, as between the atoms. Most metals' empty p shells aren't projected on, so their neighbours' counts and shares take in part of that weight.", "The empty d shell of Cs isn't projected on, so the other atoms' shares take in part of that weight.", "These states are calculated without spin–orbit coupling, which would split Cs 5p.", "The remaining notes are on the crystal's structure and ground state.", "In a wide-gap oxide of Ti, V, Nb, Ta, Mo or W, the gap in r²SCAN is typically 0 to 15% below the measured edge of absorption, by our tests."], "values": {"filled_shells": {"Cs 5p": {"electrons_per_atom": 6.0, "centre_eV": -5.41, "lower_mark_eV": -5.5, "upper_mark_eV": -4.2}, "Ga 4s": {"electrons_per_atom": 0.4, "centre_eV": -6.25, "lower_mark_eV": -6.3, "upper_mark_eV": -5.1}, "Ga 4p": {"electrons_per_atom": 0.7, "centre_eV": -4.23, "lower_mark_eV": -5.0, "upper_mark_eV": -1.8}, "Mo 4d": {"electrons_per_atom": 3.4, "centre_eV": -3.44, "lower_mark_eV": -4.9, "upper_mark_eV": -2.5}, "O 2p": {"electrons_per_atom": 4.8, "centre_eV": -1.81, "lower_mark_eV": -4.4, "upper_mark_eV": -0.3}}, "shares_within_0.3_eV_of_the_valence_band_top_percent": {"O 2p": 98, "the rest": 1}, "shares_within_0.3_eV_of_the_conduction_band_bottom_percent": {"Mo 4d": 55, "O 2p": 35, "Ga 4s": 2, "Ga 4p": 1, "the rest": 7}, "shares_of_the_highest_filled_state_percent": {"O 2p": 99, "the rest": 1}, "shares_of_the_lowest_empty_state_percent": {"Mo 4d": 53, "O 2p": 32, "Ga 4s": 5, "the rest": 9}}, "structure": {"cell": {"a": 5.665, "c": 8.052}, "sites": [["Cs", "1a", 0, 0, 0], ["Ga", "1b", 0, 0, 0.5], ["Mo", "2d", "1/3", "2/3", 0.29], ["O", "2d", "1/3", "2/3", 0.0761], ["O", "6i", 0.1608, 0.8392, 0.3569]], "relaxed_in": "r²SCAN", "starting_structure": "a calculated one from the Open Quantum Materials Database"}, "ground_state": {"method": "r²SCAN", "program": "our DFT code", "energy_above_hull_meV_per_atom": 0, "magnetic_order": "none"}, "notes_on_the_results": {"notes": ["The highest energy at which Cs 5p holds most of the states is −5.33 eV, and the next band begins 0.45 eV above that."]}, "run_times": {"this_property": ["Our DFT code, r²SCAN single point with density of states (12 atoms, 75 k-points, 1,008-point k-mesh for the density of states): 18 s on 16 vCPUs (Intel Xeon)."]}}